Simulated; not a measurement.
{"formula": "Ba2Sr2Mg", "space_group": "I4/mmm", "property": "magnetic moments under pressure", "method": {"name": "r²SCAN, from cells of slightly less and more volume with the shape and atoms relaxed, at 0 K", "program": "dft", "known_error": "In our tests of r²SCAN on three strongly magnetic metals, the net moment's fall with pressure was within 12% of the measured one in two of them, but three times too small in YFe₂, and in 29 crystals whose d ln m/d ln V was 1 or more, another meta-GGA found no magnetic order in half, and typically differed by a factor of two in the rest."}, "caution": "The crystal's structure or ground state is in some doubt; see the notes after the results.", "structure": {"cell": {"a": 4.373, "c": 27.996}, "sites": [["Ba", "4e", 0, 0, 0.4244], ["Sr", "4e", 0, 0, 0.1956], ["Mg", "2a", 0, 0, 0]], "relaxed_in": "r²SCAN", "starting_structure": "a calculated one from the Alexandria database"}, "values": {"hydrostatic_bulk_modulus_GPa": 12.1}, "ground_state": {"method": "r²SCAN", "program": "dft", "energy_above_hull_meV_per_atom": 21, "magnetic_order": "ferromagnetic", "kind_of_order_is_decided_in_this_method": false}, "notes_on_the_results": {"notes": ["With 2% less and more volume (steps of 0.02 in ln V), and the shape and atoms relaxed, in the same magnetic order, the pressure changes by +0.25 and −0.23 GPa, which is a bulk modulus of 12.1 GPa. Each 1% of volume changes a by 0.29% and c by 0.42%.", "The integral of the spin density's size, which is 0.29 μB per atom, changes by −3.11% when squeezed and by +3.33% when stretched, so d ln m/d ln V is 1.61. The net moment changes by −0.001 and −0.002 μB per formula unit.", "The remaining notes are on the crystal's structure and ground state.", "The magnetic order is undecided, since no order with opposed spins was tried. DFT often gives a metal weak moments that the real one lacks, so this one's may not be real."]}, "run_times": {"this_property": ["r²SCAN relaxation in a fixed cell, 5 runs (5 atoms, 324 k-points, spin-polarised): from 17 s (1 step) to 29 s (2 steps) on 16 vCPUs (AMD EPYC), summing to 2.0 min."]}}